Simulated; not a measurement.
{"formula": "SbSBr", "space_group": "Pnma", "property": "lattice thermal conductivity", "of": {"temperature_K": 300}, "method": {"name": "the phonons' Boltzmann equation with three-phonon, four-phonon and isotope scattering, and wave-like tunnelling between branches, on forces from r²SCAN+rVV10", "program": "The DFT code, phono3py 4.13 and FourPhonon 1.3, with our own scripts for the force constants", "known_error": "In our test of r²SCAN+rVV10 near 300 K on 14 crystals of layers or chains, and none of molecules, it was typically a factor of 1.4 from the measured value, and mostly too high."}, "notes": ["The conductivity is a mean over directions, for the perfect lattice as it is at 0 K, whether or not that survives to this temperature.", "The force constants were fitted to the forces in 118 randomly displaced supercells, with Born charges found by perturbation theory with r²SCAN.", "Across weak bonds the value is the least sure: in three layered crystals, other random supercells moved it by 11 to 24%, and the ratio of the best direction to the worst by up to 37%.", "The strongest bonds set the cubic forces' share, which says little of a loosely held atom.", "The carriers' medians are weighted by the heat that each mode carries, and that of the free path needn't be the product of the other two. These medians follow whichever modes still carry the heat, so more scattering can raise them.", "The carriers' speed along a direction is only its part that way, and the figures that name no direction are of the mean.", "Branches are counted from the lowest at each wavevector.", "The phonons' mesh has 735 wavevectors, and a listed mode's share of the heat is that of all its equivalent wavevectors together. The modes nearest Γ also stand for the longer waves that the mesh misses, so their shares, and those of the lowest frequencies, depend on the mesh. The four-phonon rates are sampled at random, so the lifetime and share of a mode that is scattered mostly that way can be far off.", "Tunnelling between branches is in the conductivity, and is left out of the shares of the heat and of the medians.", "Wavevectors q are in the reciprocal axes of the conventional cell.", "The values leave out spin–orbit coupling.", "The remaining notes are on the crystal's structure and ground state.", "The gap in r²SCAN+rVV10 is typically 20 to 30% too narrow, by our tests."], "caution": "Some of these results are doubtful; see the notes after them.", "structure": {"cell": {"a": 8.332, "b": 3.948, "c": 9.774}, "sites": [["Sb", "4c", 0.1199, 0.25, 0.1331], ["S", "4c", 0.339, 0.25, 0.4531], ["Br", "4c", 0.0129, 0.25, 0.6762]], "relaxed_in": "r²SCAN+rVV10", "starting_structure": "a measured one from the Crystallography Open Database"}, "values": {"conductivity_W_per_m_K": 1.3, "conductivity_by_axis_W_per_m_K": {"a": 0.53, "b": 2.8, "c": 0.65}, "isotopically_pure_conductivity_W_per_m_K": 1.3, "conductivity_in_100_nm_grains_W_per_m_K": 1.1, "conductivity_by_axis_within_one_100_nm_grain_W_per_m_K": {"a": 0.43, "b": 2.5, "c": 0.51}, "frequency_below_which_heat_is_carried_in_100_nm_grains_cm-1": {"50%": 44, "90%": 108}, "percent_of_heat_by_the_lowest_three_branches_in_100_nm_grains": 52, "lattice_thermal_diffusivity_mm2_per_s": 0.91, "isochoric_heat_capacity_MJ_per_m3_K": 1.46, "heat_carriers": {"median_free_path_nm": 10, "median_speed_km_per_s": 1.7, "median_lifetime_ps": 6.3, "percent_of_heat_capacity_that_carries_half_the_heat": 2.9}, "heat_carriers_along_the_best_direction": {"median_speed_km_per_s": 1.5, "median_lifetime_ps": 5.1, "percent_of_heat_capacity_that_carries_half_the_heat": 3.1}, "heat_carriers_along_the_worst_direction": {"median_speed_km_per_s": 1.0, "median_lifetime_ps": 10, "percent_of_heat_capacity_that_carries_half_the_heat": 0.41}, "frequency_below_which_heat_is_carried_cm-1": {"50%": 40, "90%": 102}, "percent_of_heat_by_frequency_cm-1": {"0 to 20": 18, "20 to 40": 32, "40 to 60": 27, "60 to 80": 8, "80 to 100": 5, "100 to 120": 3, "120 to 140": 2, "140 to 160": 1, "over 160": 5}, "percent_of_heat_by_branch": {"1": 19, "2": 19, "3": 19, "4": 8, "5": 5, "6": 3, "7 to 36": 26}, "modes_that_carry_the_most_heat": [{"branch": 3, "at": "q = (0, 0, 1/7)", "equivalent_wavevectors": 2, "frequency_cm-1": 13, "speed_km_per_s": 2.5, "lifetime_ps": 61, "percent_of_heat": 1.9}, {"branch": 3, "at": "q = (0, 1/15, 0)", "equivalent_wavevectors": 2, "frequency_cm-1": 21, "speed_km_per_s": 3.6, "lifetime_ps": 18, "percent_of_heat": 1.4}, {"branch": 3, "at": "q = (0, 1/15, 1/7)", "equivalent_wavevectors": 4, "frequency_cm-1": 24, "speed_km_per_s": 3.3, "lifetime_ps": 13, "percent_of_heat": 1.4}, {"branch": 2, "at": "q = (1/7, 0, 0)", "equivalent_wavevectors": 2, "frequency_cm-1": 10, "speed_km_per_s": 1.7, "lifetime_ps": 70, "percent_of_heat": 1.2}, {"branch": 2, "at": "q = (0, 0, 1/7)", "equivalent_wavevectors": 2, "frequency_cm-1": 9, "speed_km_per_s": 1.8, "lifetime_ps": 73, "percent_of_heat": 1.2}, {"branch": 2, "at": "q = (1/7, 1/15, 1/7)", "equivalent_wavevectors": 8, "frequency_cm-1": 17, "speed_km_per_s": 1.8, "lifetime_ps": 19, "percent_of_heat": 1.2}, {"branch": 1, "at": "q = (0, 1/15, 1/7)", "equivalent_wavevectors": 4, "frequency_cm-1": 13, "speed_km_per_s": 1.7, "lifetime_ps": 40, "percent_of_heat": 1.2}, {"branch": 3, "at": "q = (1/7, 1/15, 1/7)", "equivalent_wavevectors": 8, "frequency_cm-1": 27, "speed_km_per_s": 2.8, "lifetime_ps": 8.3, "percent_of_heat": 1.1}], "heat_capacity_weighted_anharmonic_linewidth_percent_of_frequency": 5.3, "cubic_forces_at_classical_thermal_displacements_percent_of_harmonic": 16, "four_phonon_percent_of_heat_carrying_phonons_scattering": 16, "tunnelling_percent_of_conductivity": 12}, "ground_state": {"method": "r²SCAN+rVV10", "program": "dft", "energy_above_hull_meV_per_atom": 0, "magnetic_order": "none"}, "notes_on_the_results": {"notes": ["The conductivity would be 21% higher without four-phonon scattering, and 5% lower in the relaxation-time approximation.", "Our own correction for the longest sound waves, which phono3py's mesh samples poorly, gives 7% of the conductivity.", "The grains' walls are taken to scatter every phonon. The conductivity in grains includes 0.16 W/(m K) of tunnelling, which was calculated again with the walls' scattering added to the modes' widths. The values by axis within one grain include tunnelling.", "Tunnelling isn't calculated again for the mean values without four-phonon scattering and with one isotope of each element, but is held at 0.16 W/(m K).", "By the fitted force constants, the lowest optical mode at Γ is 25 cm⁻¹, moving the atoms mostly along b, with 91% of its kinetic energy on Sb; and the lowest mode of the waves that double the cell, at q = (1/2, 0, 0), is 20 cm⁻¹, moving the atoms mostly along b, with 82% of its kinetic energy on Sb. Under 40 cm⁻¹ the fit can be off by tens of cm⁻¹, and can hide a weak instability. A mode can be low because its atoms are heavy, so these shares needn't show which atom is held most loosely.", "At 300 K its phonons are strongly damped. Heat then also shifts their frequencies, which is left out, and can change the value by a third or more.", "A separate calculation of its harmonic spectrum, by frozen waves, found no imaginary mode at its own wavevectors."]}, "run_times": {"this_property": ["Drawing of randomly displaced supercells: 2 s on 4 vCPUs (AMD EPYC).", "r²SCAN+rVV10 single point, 122 runs: from 6 s (36 atoms, 10 k-points) to 25 s (60 atoms, 10 k-points) on 16 vCPUs (AMD EPYC), summing to 25 min.", "r²SCAN DFPT permittivity and Born charges with their ground state (12 atoms, 60 k-points, further k-points of its own for the field's response): 17 s on 16 vCPUs (Intel Xeon).", "phono3py and FourPhonon, phonon Boltzmann transport with three-phonon scattering and randomly sampled four-phonon processes, after a fit of force constants to given forces (12 atoms, 735 three-phonon q-points): 3.9 min on 16 vCPUs (AMD EPYC).", "Together these used 7.7 vCPU-hours."]}}